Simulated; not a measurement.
{"formula": "Sr2MgPd4Ga3", "space_group": "P-4m2", "property": "Bader charges", "method": {"name": "r²SCAN, with Bader's analysis of the density", "program": "our DFT code", "known_error": "In our tests on over 100 crystals, our DFT code's and VASP's mean charges of an element differed by 0.01 e in the median, and by about 0.3 e at most, in perchlorates, where our DFT code's match a calculation with all the electrons."}, "notes": ["Sites are numbered by element in the order of the structure's list, and are given only where an element's atoms differ by 0.05 e or more.", "A Bader charge is not an oxidation state: in a salt it's usually smaller, and in an alloy it also counts how the atoms share the space.", "Our own script averages the atoms' charges, and gives any maximum of the density on a bond between two like atoms of a non-metal or metalloid to those atoms.", "Electrons between the atoms, as in an electride, count as an atom's unless the density has a maximum there."], "values": {"mean_charges_e": {"Sr": 1.4, "Mg": 1.47, "Pd": -1.14, "Ga": 0.09}, "charges_of_unlike_sites_e": {"Pd1": -0.76, "Pd2": -0.77, "Pd3": -1.51, "Ga1": -0.08, "Ga2": 0.18}, "mean_basin_volumes_Å3": {"Sr": 18.8, "Mg": 7.2, "Pd": 26.0, "Ga": 18.2}}, "structure": {"cell": {"a": 4.421, "c": 10.415}, "sites": [["Sr", "2g", 0, 0.5, 0.2605], ["Mg", "1a", 0, 0, 0], ["Pd", "1c", 0.5, 0.5, 0.5], ["Pd", "1d", 0, 0, 0.5], ["Pd", "2g", 0, 0.5, 0.8622], ["Ga", "1b", 0.5, 0.5, 0], ["Ga", "2g", 0, 0.5, 0.6182]], "relaxed_in": "r²SCAN", "starting_structure": "a calculated one from the Alexandria database"}, "ground_state": {"method": "r²SCAN", "program": "our DFT code", "energy_above_hull_meV_per_atom": 14, "magnetic_order": "none"}, "run_times": {"this_property": ["Our DFT code, r²SCAN single point with Bader charges (10 atoms, 432 k-points): 36 s on 4 vCPUs (AMD EPYC)."]}}